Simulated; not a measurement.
{"formula": "Y2W3O12", "space_group": "Pbcn", "property": "band gap under pressure", "method": {"name": "r²SCAN, from cells of slightly less and more volume with the shape and atoms relaxed, at 0 K", "program": "dft", "known_error": "In our tests of r²SCAN on nine mostly stiff crystals without moments, the gap's dE/d ln V was on average 1.0 eV from the measured one and its dE/dP 7 meV per GPa, though a soft crystal's error per GPa can be many times that."}, "notes": ["The slopes leave out spin–orbit coupling, which can change them.", "The remaining notes are on the crystal's structure and ground state.", "A real form can lie above another if it is made at high pressure or temperature. DFT can also misrank two forms, as r²SCAN puts rutile above anatase, and hcp Co above bcc.", "In a wide-gap oxide of Ti, V, Nb, Ta, Mo or W, the gap in r²SCAN is typically 0 to 15% below the measured edge of absorption, by our tests."], "caution": "The crystal's structure or ground state is in some doubt; see the notes after the results.", "values": {"gap_slope_with_pressure_meV_per_GPa": null, "gap_slope_with_log_volume_eV": null, "least_direct_gap_slope_with_log_volume_eV": null, "hydrostatic_bulk_modulus_GPa": null}, "structure": {"cell": {"a": 14.05, "b": 10.05, "c": 10.158}, "sites": [["Y", "8d", 0.1179, 0.2508, 0.032], ["W", "4c", 0, 0.5256, 0.25], ["W", "8d", 0.143, 0.1085, 0.3844], ["O", "8d", 0.0329, 0.1802, 0.431], ["O", "8d", 0.0616, 0.3727, 0.8646], ["O", "8d", 0.0831, 0.4232, 0.1662], ["O", "8d", 0.139, 0.0658, 0.9121], ["O", "8d", 0.1627, 0.1394, 0.2145], ["O", "8d", 0.236, 0.18, 0.4794]], "relaxed_in": "r²SCAN", "starting_structure": "a calculated one from the Materials Project"}, "ground_state": {"method": "r²SCAN", "program": "dft", "energy_above_hull_meV_per_atom": 17, "band_gap_eV": 5.09, "band_gap_with_spin_orbit_eV": 5.07, "magnetic_order": "none"}, "notes_on_the_results": {"notes": ["Under pressure the structure rearranges, with atoms moving by up to 0.12 Å, so the numbers that follow may be far off, and don't count as results. With 2% less and more volume (steps of 0.02 in ln V), and the shape and atoms relaxed, the pressure changes by +0.52 and −0.78 GPa, which is a bulk modulus of 32.4 GPa. Each 1% of volume changes a by 0.62%, b by 0.21% and c by 0.17%. The r²SCAN gap changes by +41 meV when squeezed and by −45 meV when stretched, so dE/d ln V is −2.17 eV and dE/dP is 67.0 meV per GPa. The least direct gap changes by +54 meV when squeezed and by −52 meV when stretched, so its dE/d ln V is −2.66 eV and its dE/dP is 82.1 meV per GPa.", "The remaining notes are on the crystal's structure and ground state.", "The crystal lies 17 meV per atom above another structure of this formula, one built by analogy in space group C2/c."]}, "run_times": {"this_property": ["r²SCAN relaxation in a fixed cell, 8 runs (68 atoms, 36 k-points): from 64 s (3 steps) to 2.3 min (5 steps) on 16 vCPUs (AMD EPYC), summing to 13 min.", "r²SCAN single point with band energies, 3 runs (68 atoms, 8 k-points): from 52 s (bands at 32 k-points) to 80 s (bands at 64 k-points) on 16 vCPUs (AMD EPYC), summing to 3.1 min.", "Together these used 4.4 vCPU-hours."]}}